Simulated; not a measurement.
{"formula": "Na2S", "space_group": "Fm-3m", "property": "relaxed structure and ground state", "method": {"name": "optB86b-vdW", "program": "VASP 6.6.1", "in_general": "The crystal is relaxed with density functional theory in VASP, a plane-wave PAW code, using optB86b-vdW, a nonlocal van der Waals functional, with spin. DFT starts from a learned potential's guess (PET-MAD or PET-OMat) where that lies near the starting structure, and from the starting structure too where the guess goes far. A few collinear magnetic orders are tried wherever a moment survives, and the relaxation keeps the starting symmetry unless such an order lowers it. All this is at 0 K, for perfectly ordered crystals, without zero-point energy, spin–orbit coupling or a Hubbard U. VASP gives the energies, forces and stresses, and our own optimiser moves the atoms and the cell, with the stress corrected for the finite cutoff."}, "structure": {"cell": {"a": 6.521}, "sites": [["Na", "8c", 0.25, 0.25, 0.25], ["S", "4a", 0, 0, 0]], "relaxed_in": "optB86b-vdW", "starting_structure": "a measured one from the Crystallography Open Database", "before_relaxation": {"space_group": "Fm-3m", "cell": {"a": 6.547}, "sites": [["Na", "8c", 0.25, 0.25, 0.25], ["S", "4a", 0, 0, 0]]}}, "values": {"volume_Å3_per_atom": 23.11, "density_g_per_cm3": 1.87, "formation_energy_eV_per_atom": -1.146, "band_gap_eV": 2.5, "least_direct_gap_eV": 2.5, "magnetic_order": "none"}, "measured": ["Measured at an unlisted temperature: a = 6.547 Å (Bonneau et al., Inorganic Chemistry 31, 2127, 1992; COD 4344366). The relaxed volume is 1.2% smaller."], "notes_on_the_results": {"notes": ["Relaxed Na₂S: space group Fm-3m, 3 atoms in the primitive cell, 23.11 Å³ per atom, 1.87 g/cm³", "Neighbours: Na has 4 S at 2.82 Å [NaS₄ tetrahedron]. S has 8 Na at 2.82 Å [SNa₈ cube]. The shortest Na–Na distance is 3.26 Å.", "Formation energy: −1.146 eV per atom, from bcc Na (space group Im-3m) and orthorhombic S₈ (space group Fddd).", "Magnetism: no moments survive from a start with parallel spins.", "Band gap (optB86b-vdW): 2.50 eV, direct, at Γ."]}, "run_times": {"this_calculation": ["VASP, optB86b-vdW single point, 2 runs (3 atoms): 7 s (4×4×4 k-mesh, spin-polarised, light settings) and 15 s (7×7×7 k-mesh) on 16 vCPUs.", "The learned potential PET-OMat, finite-difference Hessian to precondition DFT's relaxation (3 atoms): 13 s on 4 vCPUs (AMD EPYC).", "VASP, optB86b-vdW relaxation (3 atoms, 4×4×4 k-mesh, 3 steps): 23 s on 16 vCPUs (AMD EPYC).", "VASP, optB86b-vdW single point with band energies (3 atoms, 5×5×5 k-mesh, bands at 56 k-points): 20 s on 16 vCPUs (AMD EPYC).", "Together these used 18 vCPU-minutes."]}}